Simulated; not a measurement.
{"conductor": "NiSi (MnP type)", "space_group": "Pnma", "boundary": "(101) twin boundary", "disorientation_deg": 85, "guest": "B in place of Si", "series": ["The resistance that guests add to the (101) twin boundary of NiSi (MnP type)", "The resistance that B adds to conductors' grain boundaries"], "method": "Landauer transmission at zero bias between two semi-infinite perfect crystals, from plane-wave PAW DFT in our DFT code, in r²SCAN, PBEsol and LAK (the meta-GGA of Lebeda, Aschebrock and Kümmel), all on one structure. The junction's potential comes from a slab of 212 atoms, with about 15 Å or more of each crystal, k-points that span 38 Å or more, a Gaussian smearing of 0.1 eV and no search for lower electronic states. Each crystal's potential comes from a bulk run of its own. The plane waves fade out smoothly around 480 eV in r²SCAN, 360 eV in PBEsol and 570 eV in LAK. The conductance per area, G, is averaged over the electrons' energies at 300 K, with the atoms at rest, and is summed over 481 inequivalent k-points in r²SCAN, which the program refined. With G₁ and G₂ the perfect crystals' ballistic conductances, the specific resistance is 1/G − (1/G₁ + 1/G₂)/2, a formula that takes the arriving electrons' directions to be randomised. 1 fΩ m² is 10⁻¹⁵ Ω m². Those sizes and methods are of the cell with 1.98 guests per nm². The clean boundary has the same cutoffs, in its own repeat.", "structure_found_by": "The clean boundary is flat, ordered and at 0 K. 978 trials on interatomic potentials, ranked by the learned potential PET-MAD, proposed its forms, at the crystal's own composition. r²SCAN relaxed the best in a periodic bicrystal, whose boundaries are about 13 Å apart, and this is the lowest that ended soundly, or the simplest that ties with it. It was then set between two perfect crystals at r²SCAN's lattice, which were held at the offset of that bicrystal's grains, and r²SCAN relaxed the 20 Å between them again, in a slab with about 7 Å or more of each. At 0.99 guests per nm², a learned potential proposed the guest's sites, r²SCAN relaxed 7 of them, and the lowest sound one was taken. Each denser cell starts from that site in a smaller repeat, with no new search, so it needn't be the lowest form at its coverage, and whether it would form wasn't calculated. Every cell was relaxed as a bicrystal with guests at one of its two boundaries, whose grains could part and slide, and then between perfect crystals as the clean one was. The guests are an ordered array, and not a random one. The dilute guest had no moment over 0.1 μB, so no cell has spin.", "tests": "On 15 ordered grain boundaries in 11 conductors, 25 Å of each crystal in the slab changed the resistance by at most 0.5%. Relaxing a region about 10 Å thicker around each of those boundaries changed its resistance by at most 2%. As a second code, SIESTA with TBtrans repeated 200 of our smaller ordered boundaries in PBEsol, on the same structures and by the same formula. Of those, 95 had a guest, and 183 were drawn at random. It gave no result on 2 more. Our DFT code's whole resistance differed from SIESTA's by a median 1.3%, and by at most 20%. In seven null tests, in which the guest was the host's own atom in a shaken supercell, the resistance came within 1.5% of the clean boundary's, and our margin for a real change is twice that. Without the refined run, what the guests add in the main method moved by a median 0.2% of the clean boundary's resistance, and by at most 3%, in 51 cells of 19 cases. A null test at copper's coherent twin was then 3.6% off, so without that run the margin is 7% at a boundary that reflects under a tenth.", "lab_check": "We found no usable measurement of what a known amount of an impurity adds to a boundary's resistance. On elemental metals' clean boundaries this method missed its lab check, as in earlier studies, since real polycrystals resisted up to several times as much.", "doubts": ["Some of these results are doubtful; see the notes after them."], "the_dilute_site": {"about": "In r²SCAN, PBEsol and RPBE, on r²SCAN's structures, scaled to each method's lattice, at a fixed length and at 0 K. A negative energy favours the boundary over the guest's lowest such site in the bulk. In 20 tests, twice the area moved such an energy by about 0.04 eV on average (3 to 6% of the mean size), and by 0.2 eV at most. The lab check above isn't of these energies.", "sort": "in place of Si", "distance_from_the_boundary's_plane_A": 3.34, "segregation_energy_eV": {"r²SCAN": -0.17, "PBEsol": -0.19, "RPBE": -0.17}}, "by_coverage": [{"guests_per_nm2": 0.99, "guests'_spacing_along_their_rows_and_between_those_A": [10.1, 10.0], "doubts": ["Some of these results are doubtful; see the notes after them."], "results": {"r²SCAN": {"specific_resistance_fOhm_m2": 1.83, "conductance_per_fOhm_m2": 0.2915, "perfect_crystal's_ballistic_conductance_per_fOhm_m2": 0.624, "percent_of_channels_reflected": 53.3, "program's_estimate_of_the_k_sum's_error_in_the_conductance_percent": 0.9}, "PBEsol": {"specific_resistance_fOhm_m2": 1.75, "conductance_per_fOhm_m2": 0.3002, "perfect_crystal's_ballistic_conductance_per_fOhm_m2": 0.632, "percent_of_channels_reflected": 52.5, "program's_estimate_of_the_k_sum's_error_in_the_conductance_percent": 0.9}, "LAK": {"specific_resistance_fOhm_m2": 1.92, "conductance_per_fOhm_m2": 0.2825, "perfect_crystal's_ballistic_conductance_per_fOhm_m2": 0.618, "percent_of_channels_reflected": 54.3, "program's_estimate_of_the_k_sum's_error_in_the_conductance_percent": 0.9}}, "clean_boundary's_specific_resistance_fOhm_m2": {"r²SCAN": 1.67, "PBEsol": 1.61, "LAK": 1.75}, "added_resistance_fOhm_m2": {"r²SCAN": 0.15, "PBEsol": 0.14, "LAK": 0.17}, "added_as_percent_of_the_clean": {"r²SCAN": 9, "PBEsol": 9, "LAK": 10}, "agreement": "All 3 methods with a value have it raise the resistance, by 9% to 10%.", "in_r²SCAN": {"guest's_neighbours_within_1.25_times_its_shortest_bonds_A": {"Ni": [2.07, 2.11, 2.11, 2.27, 2.32, 2.32], "Si": [2.54, 2.54]}, "widening_over_the_clean_boundary_A": -0.05, "grains'_slide_from_the_start_A": 0.0, "largest_change_in_a_distance_under_3.5_A_from_the_start_A": 0.02, "guest's_Bader_charge_e": -0.19}, "notes_on_the_results": {"doubts": ["In r²SCAN and PBEsol and LAK this cell or the clean one lacks the second, refined self-consistent run, so their difference is less sure."]}}, {"guests_per_nm2": 1.98, "guests'_spacing_along_their_rows_and_between_those_A": [6.7, 7.6], "doubts": ["Some of these results are doubtful; see the notes after them."], "results": {"r²SCAN": {"specific_resistance_fOhm_m2": 1.98, "conductance_per_fOhm_m2": 0.2795, "perfect_crystal's_ballistic_conductance_per_fOhm_m2": 0.625, "percent_of_channels_reflected": 55.3, "program's_estimate_of_the_k_sum's_error_in_the_conductance_percent": 0.6}, "PBEsol": {"specific_resistance_fOhm_m2": 1.88, "conductance_per_fOhm_m2": 0.2885, "perfect_crystal's_ballistic_conductance_per_fOhm_m2": 0.632, "percent_of_channels_reflected": 54.4, "program's_estimate_of_the_k_sum's_error_in_the_conductance_percent": 0.7}, "LAK": {"specific_resistance_fOhm_m2": 2.08, "conductance_per_fOhm_m2": 0.2702, "perfect_crystal's_ballistic_conductance_per_fOhm_m2": 0.619, "percent_of_channels_reflected": 56.3, "program's_estimate_of_the_k_sum's_error_in_the_conductance_percent": 0.7}}, "clean_boundary's_specific_resistance_fOhm_m2": {"r²SCAN": 1.67, "PBEsol": 1.61, "LAK": 1.75}, "added_resistance_fOhm_m2": {"r²SCAN": 0.3, "PBEsol": 0.28, "LAK": 0.33}, "added_as_percent_of_the_clean": {"r²SCAN": 18, "PBEsol": 17, "LAK": 19}, "agreement": "All 3 methods with a value have it raise the resistance, by 17% to 19%.", "in_r²SCAN": {"guest's_neighbours_within_1.25_times_its_shortest_bonds_A": {"Ni": [2.07, 2.12, 2.12, 2.26, 2.32, 2.32], "Si": [2.54, 2.54]}, "widening_over_the_clean_boundary_A": -0.1, "grains'_slide_from_the_start_A": 0.0, "largest_change_in_a_distance_under_3.5_A_from_the_start_A": 0.16, "guest's_Bader_charge_e": -0.19}, "notes_on_the_results": {"doubts": ["In r²SCAN and PBEsol and LAK this cell or the clean one lacks the second, refined self-consistent run, so their difference is less sure."]}}], "the_boundary": {"about": "In r²SCAN, for the clean boundary in the periodic bicrystal. A bond joins unlike atoms within 2.94 Å. An atom is disturbed if its neighbours lie, as a root mean square, over a tenth of the shortest bond from their places in either grain.", "lattice_constants_A": [5.111, 3.345, 5.569], "energy_J_m2": 0.573, "excess_volume_A3_per_A2": 0.15, "repeat's_area_A2": 50.6, "the_boundary's_plane_is": "a glide plane", "disturbed_atoms_per_nm2": 39.6, "net_bonds_missing_per_nm2": 7.9, "shortest_distances_A": {"bicrystal": {"Ni–Ni": 2.54, "Ni–Si": 2.23, "Si–Si": 2.62}, "bulk": {"Ni–Ni": 2.64, "Ni–Si": 2.26, "Si–Si": 2.65}}}, "structure_at_1.98_guests_per_nm2": {"guest's_place_among_the_atoms_between_counted_from_0": 28, "repeat_in_the_plane_A": [[6.6893, 0.0, 0.0], [0.0, 7.5588, 0.0]], "lower_crystal": {"fills_the_heights_below_A": 3.587, "vectors_A": [[3.3447, 0.0, 0.0], [0.0, 7.5588, 0.0], [0.0, -3.4559, 3.7655]], "atoms_A": [["Ni", -0.835, 4.364, 5.536], ["Ni", 0.837, 0.638, 5.478], ["Ni", 0.837, -0.589, 7.821], ["Ni", -0.835, 3.138, 7.879], ["Si", -0.835, 1.288, 3.9], ["Si", 0.837, 2.848, 6.319], ["Si", 0.837, 2.487, 9.457], ["Si", -0.835, 0.928, 7.038]]}, "atoms_between_A": [["Si", 5.854, 1.286, 3.904], ["Si", 2.51, 1.286, 3.904], ["Ni", 0.837, 2.864, 4.061], ["Ni", 4.182, 2.866, 4.058], ["Ni", 5.851, 6.594, 4.117], ["Ni", 2.513, 6.593, 4.117], ["Ni", 0.837, 0.64, 5.493], ["Ni", 4.182, 0.632, 5.488], ["Ni", 5.849, 4.366, 5.535], ["Ni", 2.514, 4.366, 5.534], ["Si", 0.837, 5.945, 5.683], ["Si", 4.182, 5.952, 5.715], ["Si", 0.837, 2.848, 6.326], ["Si", 4.182, 2.844, 6.322], ["Si", 5.839, 0.915, 7.067], ["Si", 2.525, 0.915, 7.067], ["Si", 5.855, 5.401, 7.65], ["Si", 2.508, 5.401, 7.65], ["Ni", 0.837, 6.977, 7.82], ["Ni", 5.855, 3.133, 7.874], ["Ni", 2.508, 3.133, 7.874], ["Ni", 4.182, 6.964, 7.904], ["Ni", 0.837, 4.771, 9.166], ["Ni", 4.182, 4.774, 9.179], ["Ni", 5.774, 0.893, 9.321], ["Ni", 2.59, 0.893, 9.321], ["Si", 0.837, 2.425, 9.419], ["Si", 4.182, 2.527, 9.489], ["B", 4.182, 6.894, 9.97], ["Si", 0.837, 7.014, 10.119], ["Si", 5.832, 5.093, 10.68], ["Si", 2.532, 5.093, 10.68], ["Ni", 0.837, 3.542, 11.356], ["Si", 5.835, 1.985, 11.449], ["Si", 2.529, 1.985, 11.449], ["Ni", 2.762, 7.207, 11.515], ["Ni", 5.602, 7.207, 11.515], ["Ni", 4.182, 3.616, 11.539], ["Si", 0.837, 6.934, 12.852], ["Ni", 2.21, 4.982, 12.916], ["Ni", 6.154, 4.982, 12.916], ["Si", 4.182, 6.143, 13.044], ["Si", 4.182, 2.378, 13.477], ["Si", 0.837, 3.108, 13.555], ["Ni", 6.133, 1.176, 13.587], ["Ni", 2.231, 1.176, 13.587], ["Ni", 5.722, 3.418, 14.946], ["Ni", 2.642, 3.418, 14.946], ["Ni", 4.182, 7.344, 15.01], ["Si", 2.519, 5.737, 15.078], ["Si", 5.845, 5.737, 15.078], ["Ni", 0.837, 7.288, 15.119], ["Si", 2.503, 1.247, 15.826], ["Si", 5.861, 1.247, 15.826], ["Si", 0.837, 3.186, 16.436], ["Si", 4.182, 3.152, 16.56], ["Si", 4.182, 6.258, 17.067], ["Si", 0.837, 6.26, 17.109], ["Ni", 5.861, 4.692, 17.263], ["Ni", 2.503, 4.692, 17.263], ["Ni", 4.182, 0.95, 17.381], ["Ni", 0.837, 0.985, 17.385], ["Ni", 2.512, 6.908, 18.692], ["Ni", 5.852, 6.908, 18.693], ["Ni", 0.837, 3.19, 18.748], ["Ni", 4.182, 3.19, 18.789], ["Si", 2.508, 1.609, 18.932], ["Si", 5.856, 1.609, 18.932], ["Si", 2.506, 4.705, 19.528], ["Si", 5.857, 4.705, 19.528], ["Si", 0.837, 6.631, 20.255], ["Si", 4.182, 6.627, 20.256], ["Si", 0.837, 2.166, 20.893], ["Si", 4.182, 2.16, 20.907], ["Ni", 5.855, 0.581, 21.05], ["Ni", 2.509, 0.581, 21.05], ["Ni", 0.837, 4.419, 21.096], ["Ni", 4.182, 4.417, 21.099], ["Ni", 5.856, 2.815, 22.472], ["Ni", 2.508, 2.815, 22.472], ["Ni", 0.837, 6.644, 22.524], ["Ni", 4.182, 6.643, 22.522], ["Si", 5.854, 5.067, 22.684], ["Si", 2.51, 5.067, 22.684]], "upper_crystal": {"fills_the_heights_above_A": 23.0, "vectors_A": [[-3.3447, 0.0, 0.0], [0.0, -7.5588, 0.0], [0.0, 3.4559, 3.7655]], "atoms_A": [["Ni", 7.527, 3.19, 18.765], ["Ni", 5.854, 6.916, 18.707], ["Ni", 5.854, 8.143, 21.05], ["Ni", 7.527, 4.417, 21.108], ["Si", 7.527, 6.266, 17.129], ["Si", 5.854, 4.707, 19.548], ["Si", 5.854, 5.067, 22.686], ["Si", 7.527, 6.627, 20.267]]}}, "notes_on_the_results": {"doubts": ["Few or none of the search's random starts led straight to this form, so a lower one may well exist."]}, "run_times": ["r²SCAN relaxation between two leads, in our DFT code (148 atoms): 13 s on one H200.", "r²SCAN relaxation of a bicrystal and its third vector, in our DFT code, 4 runs (112 to 224 atoms): 32 to 136 s each on 32 vCPUs (AMD EPYC, Intel Xeon).", "r²SCAN relaxation between two leads, in our DFT code, 2 runs (148 to 296 atoms): 154 to 393 s each on 32 vCPUs (AMD EPYC).", "r²SCAN transmission in our DFT code (424 atoms): 670 s on one H100.", "PBEsol transmission in our DFT code (424 atoms): 493 s on one H100.", "LAK transmission in our DFT code (424 atoms): 2,139 s on one H100.", "r²SCAN transmission in our DFT code, 2 runs (212 atoms): 3,014 to 3,960 s each on 32 vCPUs (Intel Xeon).", "PBEsol transmission in our DFT code, 2 runs (212 atoms): 1,646 to 3,132 s each on 32 vCPUs (AMD EPYC, AMD EPYC 9755).", "LAK transmission in our DFT code, 2 runs (212 atoms): 4,368 to 8,904 s each on 32 vCPUs (AMD EPYC 9755, Intel Xeon)."]}